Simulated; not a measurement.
{"formula": "FrK3Te2", "space_group": "Pmc2_1", "property": "electric field gradients and quadrupole couplings", "method": {"name": "r²SCAN+rVV10", "program": "dft", "known_error": "In our tests on 74 crystals, 83 quadrupole couplings of various elements lay typically 10% from the measured ones, and within 25% four times in five, though small ones can be far off."}, "notes": ["The gradients are for atoms at rest. Vzz is the tensor's principal value of largest size. A coupling is the size of eQVzz/h, for the isotope's tabulated quadrupole moment Q (Stone, IAEA, INDC(NDS)-0833, 2021). A site's number counts its element's sites in the structure's order.", "Spin–orbit coupling is left out, which can move the gradients at and beside Te. In our tests it moved some heavy elements' by next to nothing, and Bi's in Bi₂Se₃ by over half.", "We haven't compared a gradient at Fr with measurement, so the known error doesn't cover it.", "The remaining notes are on the crystal's structure and ground state.", "Nearly all the compounds of Fr from which the hull is built are copies of like elements' compounds, so a missing competing phase is likelier than usual.", "The gap in r²SCAN+rVV10 is typically 20 to 30% too narrow, by our tests.", "With spin–orbit coupling a gap in r²SCAN+rVV10 is usually too narrow, so it needn't be nearer the real one than the gap without."], "caution": "Some of these results are doubtful; see the notes after them.", "values": {"sites": {"Fr": {"Vzz_1e21_V_per_m2": 13.4, "asymmetry": 0.06}, "K1": {"Vzz_1e21_V_per_m2": 0.62, "asymmetry": 0.72, "Vzz_axis": "towards a neighbouring Te", "isotope": "39K", "quadrupole_coupling_size_MHz": 0.898, "highest_NQR_line_MHz": 0.486}, "K2": {"Vzz_1e21_V_per_m2": -0.64, "asymmetry": 0.84, "Vzz_axis": "at 55° to its shortest bond (to Te)", "isotope": "39K", "quadrupole_coupling_size_MHz": 0.933, "highest_NQR_line_MHz": 0.518}, "K3": {"Vzz_1e21_V_per_m2": 0.54, "asymmetry": 0.14, "Vzz_axis": "along b", "isotope": "39K", "quadrupole_coupling_size_MHz": 0.789, "highest_NQR_line_MHz": 0.396}, "Te1": {"Vzz_1e21_V_per_m2": 3.73, "asymmetry": 0.25}, "Te2": {"Vzz_1e21_V_per_m2": -4.67, "asymmetry": 0.82}}}, "structure": {"cell": {"a": 5.566, "b": 10.37, "c": 8.977}, "sites": [["Fr", "2a", 0, 0.0588, 0], ["K", "2a", 0, 0.3286, 0.3714], ["K", "2b", 0.5, 0.1763, 0.6748], ["K", "2b", 0.5, 0.4334, 0.0426], ["Te", "2a", 0, 0.3625, 0.7558], ["Te", "2b", 0.5, 0.1537, 0.2834]], "relaxed_in": "r²SCAN+rVV10", "starting_structure": "a guess, made by putting other elements into another crystal's structure, with its cell estimated from like compounds, by learned potentials and a fit to DFT's volumes"}, "ground_state": {"method": "r²SCAN+rVV10", "program": "dft", "energy_above_hull_meV_per_atom": 12, "magnetic_order": "none"}, "notes_on_the_results": {"notes": ["Where the asymmetry is near 1, Vzz's sign and axis say little."]}, "run_times": {"this_property": ["r²SCAN+rVV10 single point with electric field gradients (12 atoms, 90 k-points): 82 s on 4 vCPUs (Intel Xeon)."]}}